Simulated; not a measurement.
{"formula": "LuNbN2", "space_group": "P6_3/mmc", "property": "band gap", "method": {"name": "HSE06, without phonons or spin–orbit coupling, but for the values that name the coupling", "program": "dft", "known_error": "In our tests on 27 semiconductors to which it gave under 1 eV, HSE06 missed the measured gap by 0.2 eV on average."}, "notes": ["The change that spin–orbit coupling makes to the gap is from HSE06 made self-consistent with it.", "In our tests on 16 gaps under 4 eV, HSE06 with the coupling was 0.2 eV narrower than measured on average, and it can be 1 eV narrower in an ionic crystal."], "values": {"band_gap_eV": 0.68, "gap_type": "indirect", "valence_top_at": "Γ", "conduction_bottom_at": "M", "least_direct_gap_eV": 0.74, "least_direct_gap_at": "Γ", "band_gap_with_spin_orbit_eV": 0.63, "gap_type_with_spin_orbit": "direct", "conduction_bottom_with_spin_orbit_at": "Γ", "least_direct_gap_with_spin_orbit_eV": 0.63}, "structure": {"cell": {"a": 3.145, "c": 10.876}, "sites": [["Lu", "2a", 0, 0, 0], ["Nb", "2c", "1/3", "2/3", 0.25], ["N", "4f", "1/3", "2/3", 0.6282]], "relaxed_in": "r²SCAN", "starting_structure": "a calculated one, made by putting other elements into a structure from the Materials Project or the Crystallography Open Database and relaxing it with the learned potential PET-OMat"}, "ground_state": {"method": "r²SCAN", "program": "dft", "energy_above_hull_meV_per_atom": 0, "band_gap_eV": 0.32, "magnetic_order": "none"}, "run_times": {"this_property": ["HSE06 single point with band energies (8 atoms, 243 k-points, bands at 3 k-points): 26 s on 16 vCPUs (Intel Xeon).", "HSE06 single point (8 atoms, 243 k-points): 8 s on 16 vCPUs (AMD EPYC).", "r²SCAN+SOC single point with band energies (8 atoms, 192 k-points, with a search for the band edges over many further k-points): 6 s on 16 vCPUs (Intel Xeon).", "HSE06+SOC single point with band energies, 2 runs (8 atoms, 243 k-points): 74 s (bands at 1 k-point) and 2.0 min (bands at 3 k-points) on 16 vCPUs (AMD EPYC).", "Together these used 63 vCPU-minutes."]}}